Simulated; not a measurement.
{"formula": "PdPtZn3", "space_group": "Cmcm", "property": "relaxed structure and formation energy", "method": {"name": "r²SCAN", "program": "our DFT code", "known_error": "On alloys and other crystals with few anions or none in our tests, it missed measured formation enthalpies by 0.05 eV per atom and volumes by 1.5% on average. Its competing phases and elements may have used any of our builds. Put on one zero, their energies agreed within 0.13 meV per atom in nine of ten, but about one magnetic run in fifty ended in another state."}, "notes": ["A learned potential took the relaxation's first steps, and DFT finished it. No distortion of lower symmetry was looked for, except any that an order of spins or orbitals brings, so the crystal may be unstable against one.", "The values with spin–orbit coupling rest on a further run, with no atom moved. All the others leave it out. In our tests on six compounds, our DFT code and VASP differed by 0.01 eV per atom on average in the coupling's effect on the formation energy.", "The hull is built from a list of measured and predicted phases of these elements, in the same method. Most of those were relaxed by a learned potential and then loosely by DFT, which in a few left the potential's cell as it was.", "In our tests the cohesive energies of 22 transition metals missed by 0.4 eV per atom on average, and a compound carries its elements' errors in proportion.", "The states at the Fermi level are averaged over about 0.1 eV.", "A label such as Zn1 counts that element's sites, in the structure's order.", "The formation energy is relative to fcc Pd (ferromagnetic in r²SCAN, unlike the real metal; the moments lower that metal by about 10 meV per Pd atom), fcc Pt and hcp Zn.", "Our list of phases has no other structure of this formula, so none was compared."], "structure": {"cell": {"a": 4.409, "b": 14.429, "c": 4.404}, "sites": [["Pd", "4c", 0, 0.1477, 0.25], ["Pt", "4c", 0, 0.3535, 0.25], ["Zn", "4c", 0, 0.5493, 0.25], ["Zn", "4c", 0, 0.75, 0.25], ["Zn", "4c", 0, 0.9505, 0.25]], "relaxed_in": "r²SCAN", "before_relaxation": {"source": "a calculated one from the Alexandria database", "space_group": "Cmcm", "cell": {"a": 4.462, "b": 14.582, "c": 4.464}, "sites": [["Pd", "4c", 0, 0.1481, 0.25], ["Pt", "4c", 0, 0.3538, 0.25], ["Zn", "4c", 0, 0.5492, 0.25], ["Zn", "4c", 0, 0.7497, 0.25], ["Zn", "4c", 0, 0.9505, 0.25]]}}, "values": {"formation_energy_eV_per_atom": -0.504, "energy_above_hull_meV_per_atom": 42, "cohesive_energy_eV_per_atom": 3.34, "band_gap_eV": 0.0, "states_at_fermi_level_per_eV_per_atom": 0.3, "unenhanced_sommerfeld_coefficient_mJ_per_K2_per_mol_of_atoms": 0.7, "density_g_per_cm3": 11.8, "volume_Å3_per_atom": 14.01, "magnetic_order": "none", "formation_energy_with_spin_orbit_eV_per_atom": -0.488, "band_gap_with_spin_orbit_eV": 0.0, "states_at_fermi_level_with_spin_orbit_per_eV_per_atom": 0.31, "dimensions_of_bonding": 3, "is_polar": false, "nearest_neighbours_Å": {"Pt–Zn": 2.61, "Pd–Zn": 2.62}, "neighbours": {"Pd": "9 Zn (4 at 2.62, 4 at 2.65 and 1 at 2.85 Å) and 5 Pt (1 at 2.97 and 4 at 3.12 Å)", "Pt": "9 Zn (4 at 2.61, 4 at 2.66 and 1 at 2.83 Å) and 5 Pd (1 at 2.97 and 4 at 3.12 Å)", "Zn1": "3 Pt (2 at 2.61 and 1 at 2.83 Å), 5 Zn (2 at 2.62, 2 at 2.63 and 1 at 2.89 Å) and 2 Pd at 2.62 Å", "Zn2": "4 Pd at 2.65 Å, 4 Pt at 2.66 Å and 6 Zn (2 at 2.89 and 4 at 3.12 Å)", "Zn3": "2 Pt at 2.61 Å, 3 Pd (2 at 2.62 and 1 at 2.85 Å) and 5 Zn (4 at 2.63 and 1 at 2.89 Å)"}, "lowest_mixture_of_other_formulas": [{"formula": "PtZn3", "space_group": "I4/mmm", "share_of_atoms": 0.4, "formation_energy_eV_per_atom": -0.441, "structure_is_from": "the Materials Project"}, {"formula": "PdPtZn2", "space_group": "I4/mmm", "share_of_atoms": 0.4, "formation_energy_eV_per_atom": -0.626, "structure_is_from": "our own calculations"}, {"formula": "PdZn", "space_group": "P4/mmm", "share_of_atoms": 0.2, "formation_energy_eV_per_atom": -0.596, "structure_is_from": "the Materials Project"}], "energy_above_that_mixture_meV_per_atom": 42}, "notes_on_the_results": {"notes": ["No lower state came from starting with parallel or opposed spins."]}, "run_times": {"relaxation_and_ground_state": ["The learned potential PET-MAD, first guess at the structure, which DFT may not use (10 atoms): 14 s on 4 vCPUs (AMD EPYC).", "Our DFT code, r²SCAN single point, 9 runs (10 atoms): from 8 s (75 k-points, spin-polarised) to 39 s (216 k-points, spin-polarised, light settings) on 4 vCPUs, summing to 2.9 min.", "Our DFT code, r²SCAN single point, 4 runs (20 atoms, spin-polarised, light settings): from 18 s (144 k-points) to 26 s (120 k-points) on 16 vCPUs, summing to 89 s.", "Our DFT code, r²SCAN relaxation, 2 runs (10 atoms, 5 steps): 10 s (280 k-points) and 16 s (672 k-points) on 16 vCPUs (Intel Xeon).", "Our DFT code, r²SCAN single point with band energies (10 atoms, 336 k-points, bands at 286 k-points): 13 s on 16 vCPUs (Intel Xeon).", "Our DFT code, r²SCAN single point with density of states (10 atoms, 189 k-points, 1,512-point k-mesh for the density of states): 12 s on 16 vCPUs (Intel Xeon).", "Our DFT code, r²SCAN+SOC single point with density of states (10 atoms, 189 k-points, 1,512-point k-mesh for the density of states): 53 s on 16 vCPUs (AMD EPYC).", "Together these used 64 vCPU-minutes."]}}